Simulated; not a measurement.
{"formula": "FeGeF4", "space_group": "C2/c", "property": "band gap", "method": {"name": "HSE06, without phonons or spin–orbit coupling", "program": "dft", "known_error": "In our tests on 44 magnetic insulators of 3d metals, HSE06 missed the measured gap, mostly an edge of absorption, by 0.7 eV on average, and was usually too wide."}, "notes": ["Whether the gap is direct is judged in the zone of the magnetic cell, which is twice as large as the crystal's primitive cell and folds its bands.", "Excitations within a partly filled d shell can absorb light far below this gap.", "The remaining notes are on the crystal's structure and ground state.", "r²SCAN+U+rVV10 can choose the wrong magnetic order, or give one to a crystal that really has none."], "values": {"band_gap_eV": 3.62, "gap_type": "direct", "least_direct_gap_eV": 3.62, "sizes_of_the_largest_moments_within_atomic_spheres_μB": {"Fe": 3.39}}, "structure": {"cell": {"a": 6.869, "b": 13.56, "c": 4.599, "beta": 129.04}, "sites": [["Fe", "4e", 0, 0.1854, 0.25], ["Ge", "4e", 0, 0.5884, 0.25], ["F", "8f", 0.1425, 0.3087, 0.6404], ["F", "8f", 0.1839, 0.1095, 0.7094]], "relaxed_in": "r²SCAN+U+rVV10 (U = 2.5 eV on Fe)", "starting_structure": "a calculated one from the Alexandria database"}, "ground_state": {"method": "r²SCAN+U+rVV10", "program": "dft", "energy_above_hull_meV_per_atom": 131, "band_gap_eV": 3.01, "magnetic_order": "antiferromagnetic"}, "run_times": {"this_property": ["HSE06 single point with band energies (24 atoms, 18 k-points, bands at 8 k-points, spin-polarised): 79 s on 16 vCPUs (AMD EPYC)."]}}